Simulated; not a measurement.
{"formula": "Tl2Ni(CN)4", "space_group": "P2_1/c", "property": "relaxed structure and formation energy", "method": {"name": "r²SCAN", "program": "our DFT code", "known_error": "On compounds other than oxides and halides in our tests, it missed measured formation enthalpies by 0.06 eV per atom and volumes by 1.6% on average. Its competing phases and elements may have used any of our builds. Put on one zero, their energies agreed within 0.13 meV per atom in nine of ten, but about one magnetic run in fifty ended in another state."}, "notes": ["A learned potential took the relaxation's first steps, and DFT finished it. No distortion of lower symmetry was looked for, except any that an order of spins or orbitals brings, so the crystal may be unstable against one.", "The values with spin–orbit coupling rest on a further run, with no atom moved. All the others leave it out. In our tests on six compounds, our DFT code and VASP differed by 0.01 eV per atom on average in the coupling's effect on the formation energy.", "The hull is built from a list of measured and predicted phases of these elements, in the same method. Most of those were relaxed by a learned potential and then loosely by DFT, which in a few left the potential's cell as it was.", "In our tests the cohesive energies of 22 transition metals missed by 0.4 eV per atom on average, and a compound carries its elements' errors in proportion.", "Without spin–orbit coupling, which lowers free atoms of Tl, Pb, Bi and Po, the cohesive energy is too high.", "A label such as C1 counts that element's sites, in the structure's order.", "Our list of phases has no other structure of this formula, so none was compared.", "The gap in r²SCAN is typically 20 to 30% too narrow, by our tests.", "With spin–orbit coupling a gap in r²SCAN is usually too narrow, so it needn't be nearer the real one than the gap without."], "values": {"formation_energy_eV_per_atom": 0.206, "energy_above_hull_meV_per_atom": 211, "cohesive_energy_eV_per_atom": 5.11, "band_gap_eV": 2.4, "gap_is_direct": false, "least_direct_gap_eV": 2.57, "density_g_per_cm3": 4.74, "volume_Å3_per_atom": 18.21, "magnetic_order": "none", "formation_energy_with_spin_orbit_eV_per_atom": 0.239, "band_gap_with_spin_orbit_eV": 2.27, "least_direct_gap_with_spin_orbit_eV": 2.43, "dimensions_of_bonding": 3, "is_polar": false, "nearest_neighbours_Å": {"C–N": 1.16, "Ni–C": 1.84, "Tl–N": 2.8}, "neighbours": {"Tl": "5 N at 2.80 to 3.04 Å and 1 Ni at 3.01 Å", "Ni": "4 C at 1.84 Å and 2 Tl at 3.01 Å [NiC₄ square]", "C1": "1 N at 1.16 Å and 1 Ni at 1.84 Å (N–C–Ni 180°)", "C2": "1 N at 1.17 Å and 1 Ni at 1.84 Å (N–C–Ni 179°)", "N1": "1 C at 1.16 Å and 2 Tl at 2.80 Å", "N2": "1 C at 1.17 Å and 3 Tl (1 at 2.89, 1 at 2.99 and 1 at 3.04 Å)"}, "lowest_mixture_of_other_formulas": [{"formula": "N2", "space_group": "Pa-3", "share_of_atoms": 0.364, "formation_energy_eV_per_atom": -0.016, "structure_is_from": "the Materials Project"}, {"formula": "C", "share_of_atoms": 0.364}, {"formula": "Tl", "share_of_atoms": 0.182}, {"formula": "Ni", "share_of_atoms": 0.091}], "energy_above_that_mixture_meV_per_atom": 211}, "measured": ["Measured at an unlisted temperature: a = 6.154 Å, b = 7.282 Å, c = 9.880 Å and β = 112.84° (Maliarik et al., Inorganic Chemistry, 2007; COD 4307615). The relaxed volume is 1.8% smaller. In the measured cell, the relaxed fractional coordinates put every atom within 0.07 Å of its measured place.", "Measured: volume 18.55 Å³/atom (293 K, diffraction)."], "structure": {"cell": {"a": 6.222, "b": 7.143, "c": 9.762, "beta": 112.58}, "sites": [["Tl", "4e", 0.3046, 0.157, 0.5793], ["Ni", "2a", 0, 0, 0], ["C", "4e", 0.0041, 0.4998, 0.6896], ["C", "4e", 0.2521, 0.6586, 0.5605], ["N", "4e", 0.0077, 0.0005, 0.3097], ["N", "4e", 0.4102, 0.739, 0.1003]], "relaxed_in": "r²SCAN", "before_relaxation": {"source": "a measured one from the Crystallography Open Database", "space_group": "P2_1/c", "cell": {"a": 6.154, "b": 7.282, "c": 9.88, "beta": 112.84}, "sites": [["Tl", "4e", 0.3099, 0.1569, 0.5828], ["Ni", "2a", 0, 0, 0], ["C", "4e", 0.0077, 0.501, 0.6884], ["C", "4e", 0.2637, 0.6575, 0.5613], ["N", "4e", 0.0098, 0.0032, 0.3076], ["N", "4e", 0.4158, 0.738, 0.1008]]}}, "notes_on_the_results": {"notes": ["Through its 5 N, Tl shares edges with 2 Tl, and corners with 4 Tl (Tl–N–Tl 110 to 114°). That count leaves out Ni and C.", "The formation energy is relative to hcp Tl, ferromagnetic fcc Ni, graphite and N₂ molecules.", "The relaxed crystal is itself among the listed phases, one from the Materials Project, and the Materials Project or the COD lists a sample in its space group.", "No moments survive from a start with parallel spins.", "The band gap is indirect, from Γ to a point near k = (0.03, 0.5, −0.3). The least direct gap lies at a point near k = (0.05, 0.46, −0.35). Here k is in the reciprocal axes of the conventional cell."]}, "run_times": {"relaxation_and_ground_state": ["The learned potential PET-OMat, first guess at the structure, which DFT may not use (22 atoms): 15 s on 4 vCPUs (AMD EPYC).", "Our DFT code, r²SCAN single point, 2 runs (22 atoms, 24 k-points): 11 s and 20 s (spin-polarised) on 4 vCPUs (AMD EPYC).", "Our DFT code, r²SCAN relaxation, 2 runs (22 atoms): 12 s (24 k-points, 7 steps) and 12 s (90 k-points, 2 steps) on 16 vCPUs (AMD EPYC).", "Our DFT code, r²SCAN single point with band energies, 5 runs (22 atoms, 24 k-points): from 8 s (bands at 23 k-points) to 12 s (bands at 71 k-points) on 16 vCPUs (AMD EPYC), summing to 47 s.", "Our DFT code, r²SCAN single point with band energies (22 atoms, 24 k-points, bands at 16 k-points): 16 s on 4 vCPUs (AMD EPYC).", "Our DFT code, r²SCAN+SOC single point with band energies, 2 runs (22 atoms, 24 k-points): 16 s (with a search for the band edges over many further k-points) and 17 s (bands at 15 k-points) on 16 vCPUs (AMD EPYC).", "Together these used 32 vCPU-minutes."]}}